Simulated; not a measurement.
{"formula": "Ca3Pt3Cu", "space_group": "Cmcm", "property": "plasma frequency and Fermi velocity", "method": {"name": "r²SCAN", "program": "The DFT code and BoltzTraP2 26.3.1", "known_error": "In our tests on 28 metals, its plasma frequencies missed the measured ones by 13% in the median and were mostly too high, most of all in the magnets Fe and FeSn, at 1.7 and 2.6 times the measured."}, "notes": ["BoltzTraP2 interpolated the bands from 6314 irreducible k-points. The sums over the Fermi surface are at 300 K, without spin–orbit coupling. The plasma frequency is Drude's, unscreened. All electrons are taken to have one mean free path λ, which isn't calculated. Correlations that make electrons heavier are left out."], "values": {"plasma_frequency_eV": 3.68, "rms_fermi_velocity_1e5_m_per_s": 5.45, "resistivity_times_mean_free_path_1e-16_ohm_m2": 20.9, "lowest_plasma_frequency_eV": 3.33, "highest_plasma_frequency_eV": 4.26, "resistivity_times_mean_free_path_along_best_axis_1e-16_ohm_m2": 15.7, "resistivity_times_mean_free_path_along_worst_axis_1e-16_ohm_m2": 25.9}, "structure": {"cell": {"a": 4.238, "b": 10.216, "c": 13.78}, "sites": [["Ca", "4c", 0, 0.0035, 0.25], ["Ca", "8f", 0, 0.2862, 0.103], ["Pt", "4c", 0, 0.71, 0.25], ["Pt", "8f", 0, 0.4231, 0.584], ["Cu", "4a", 0, 0, 0]], "relaxed_in": "r²SCAN", "starting_structure": "a calculated one from the Alexandria database"}, "ground_state": {"method": "r²SCAN", "program": "dft", "energy_above_hull_meV_per_atom": 17, "magnetic_order": "none"}, "notes_on_the_results": {"notes": ["The plasma frequency is 4.26 eV along c, 3.38 along a and 3.33 along b, with a root mean square of 3.68. On their own k-mesh, these sums have 0.37 states per eV and atom at the Fermi level.", "The resistivity times λ is 15.7 × 10⁻¹⁶ Ω m² along c, 24.1 along a and 25.9 along b, with a harmonic mean of 20.9."]}, "run_times": {"this_property": ["r²SCAN single point with band energies, 21 runs (14 atoms, 160 k-points): from 18 s (bands at 60 k-points) to 50 s (bands at 773 k-points) on 16 vCPUs (AMD EPYC), summing to 14 min.", "BoltzTraP2, band interpolation and Boltzmann transport, 5 runs (14 atoms, 6 bands): from 3 s (60 irreducible k-points) to 25 s (2,320 irreducible k-points) on 4 vCPUs (Intel Xeon), summing to 41 s.", "BoltzTraP2, band interpolation and Boltzmann transport (14 atoms, 6 bands, 6,314 irreducible k-points): 2.0 min on 32 vCPUs (AMD EPYC).", "Together these used 4.8 vCPU-hours."]}}